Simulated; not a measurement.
{"material": "Rh₂Ge on CdZnTe₂(001)", "family": "semiconductors under one contact", "design": {"semiconductor": "CdZnTe2", "face": "(001)", "contact": "Rh2Ge"}, "name": "Rh₂Ge on CdZnTe₂(001)", "semiconductor": "CdZnTe2", "semiconductor_face": "(001)", "contact": "Rh2Ge", "contact_structure": "Co₂Si type", "contact_space_group": "Pnma", "spin": "none, so any magnetic order is left out", "terminating_element": null, "segregated_element": null, "method": "Periodic cells of alternating semiconductor and contact, each with two interfaces and its own orientation of the contact, which takes the strain. The learned potential PET-MAD chose each cell's endings and arrangement. Our DFT code then relaxed all but the semiconductor's middle in r²SCAN (PAW, 480 eV). A barrier joins r²SCAN's Fermi level to the bulk's HSE06 band edges through the electrostatic potential in that middle, with spin–orbit coupling in the valence edge. It and the interface energy are means of the cell's two interfaces. The interface energy is against the bulk semiconductor and the strained contact, whose strain energy is the learned potential's, at the chemical potentials given, which are in the middle of any range that is left free, and against the pure element for any added atoms. That with no reservoir has each cell at the potentials that favour it least, of those that the two crystals allow with the difference between the two mixed elements held as given. A relaxation has settled once its forces are under 0.12 eV/Å and the next step promises under 0.03 eV, or once they are under 0.35 eV/Å and two steps have gained under 0.03 eV.", "check_against_measurements": {"summary": "The calculated electron barriers were compared with 84 published values, for cleanly laid metals and a few silicides on 16 semiconductors, and their difference between two semiconductors under one contact was 0.42 eV off (root mean square), or 0.38 eV without two partly finished cases. Diamond, SiC, GaN and ZnO were then set aside, as their barriers had been 0.6 to 1.2 eV off in separate checks of changing the contact, and on the other eleven it was 0.30 eV off, against 0.58 eV for predicting none, with barriers that were 0.16 eV too low on average, and nearly 0.4 eV on ZnS, ZnTe and CdTe. The difference between two contacts on one III–V crystal was worse than predicting none, and so was that between two nitrides or other such compounds on Si or Ge. On Ge, counting a later comparison, six of the seven contacts that were calculated under 0.35 eV measure 0.49 to 0.60. The ordered alloys, InAs, GaSb, AlSb, AlP, BP, BAs, BeTe, CdSe, the polar faces of CdS, compound contacts on any of these but Si and Ge, hole barriers, interface energies and the effect of changing the face are unchecked.", "properties": {"electron barrier": {"bar": "missed, with an error in a change of 0.42 eV, against a bar of 0.40 and 1.50 for predicting no change, once two partly finished cases are counted", "least_change_taken_as_resolved": "0.45 eV"}}, "failed": {"a barrier's change between two contacts on one III–V crystal": "an error in a change of 0.22 eV, against a bar of 0.40 and 0.17 for predicting no change", "a barrier's change between two nitrides or other such compounds on Si or Ge": "an error in a change of 0.36 eV, against a bar of 0.40 and 0.26 for predicting no change"}}, "notes": ["every interface is clean and at 0 K; the search lets the outer 3 to 4 Å of each crystal mix, which for a reactive metal can take up most or all of the contact, as that may be only 11 Å thick", "the search is short and can miss the lowest arrangement, and the barriers have no image lowering or band bending", "the k-mesh is shifted to leave out the zone's centre, so states at a band's very edge aren't sampled; a negative barrier means that the Fermi level lies in the band, and its size is rough", "VASP supplied the band edges' small steps from the k-mesh to the true extrema, and the spin–orbit shift", "the two mixed elements' chemical potentials differ as the energies of formation of CdTe and ZnTe do, or as nearly as the contact allows", "CdZnTe₂ is an ordered crystal, which stands for the alloy with equal parts", "a parent compound's calculated gap is 0.2 to 0.4 eV too narrow, so this crystal's is probably narrower than the real alloy's"], "caution": "Some of these results are doubtful; see the notes after them.", "electron_barrier_eV": 0.95, "hole_barrier_eV": 0.53, "hse06_band_gap_eV": 1.48, "interface_energy_J_per_m2": 1.05, "interface_energy_with_no_reservoir_J_per_m2": 1.21, "values_are": "means over the cells", "cells_without_a_result": 0, "barrier_standard_error_eV": 0.14, "barrier_standard_error_is": "from the difference between a cell's two interfaces", "chemical_potentials_against_the_elements_eV": {"Cd": -0.56, "Zn": -0.56, "Te": -0.56, "Rh": -0.35, "Ge": -0.7}, "cells": [{"contact_face": "(010)", "contact_strains_percent": [0.7, -4.7], "area_angstrom2": 119.8, "formula": "Cd25Ge42Rh84Te54Zn24", "electron_barrier_eV": 0.89, "hole_barrier_eV": 0.58, "interface_energy_J_per_m2": 1.09, "k_mesh": [4, 2, 1], "largest_force_eV_per_angstrom": 0.109, "relaxation_settled": true, "thickest_mixed_layer_angstrom": 0.3, "contact_atoms": 126, "contact_atoms_over_3.6_angstrom_from_the_semiconductors": 89, "structure_from_the_learned_potential": {"lattice_angstrom": [[8.936, 0.0, 0.0], [0.0, 13.403, 0.0], [-2.96, 4.392, 42.224]], "species": ["Rh", "Ge", "Rh", "Rh", "Rh", "Rh", "Rh", "Ge", "Ge", "Rh", "Ge", "Rh", "Rh", "Ge", "Rh", "Rh", "Rh", "Ge", "Ge", "Ge", "Ge", "Rh", "Rh", "Ge", "Ge", "Rh", "Rh", "Rh", "Rh", "Ge", "Rh", "Rh", "Rh", "Rh", "Cd", "Rh", "Te", "Te", "Te", "Te", "Te", "Te", "Cd", "Cd", "Cd", "Cd", "Cd", "Cd", "Te", "Te", "Te", "Te", "Te", "Te", "Zn", "Zn", "Zn", "Zn", "Zn", "Zn", "Te", "Te", "Te", "Te", "Te", "Te", "Cd", "Cd", "Cd", "Cd", "Cd", "Cd", "Te", "Te", "Te", "Te", "Te", "Te", "Zn", "Zn", "Zn", "Zn", "Zn", "Zn", "Te", "Te", "Te", "Te", "Te", "Te", "Cd", "Cd", "Cd", "Cd", "Cd", "Cd", "Te", "Te", "Te", "Te", "Te", "Te", "Zn", "Zn", "Zn", "Zn", "Zn", "Zn", "Te", "Te", "Te", "Te", "Te", "Te", "Cd", "Cd", "Cd", "Cd", "Cd", "Cd", "Te", "Te", "Te", "Te", "Te", "Te", "Zn", "Zn", "Zn", "Zn", "Te", "Te", "Zn", "Rh", "Te", "Te", "Te", "Te", "Zn", "Rh", "Rh", "Rh", "Rh", "Rh", "Ge", "Rh", "Rh", "Ge", "Rh", "Ge", "Ge", "Rh", "Rh", "Rh", "Ge", "Rh", "Ge", "Ge", "Ge", "Ge", "Ge", "Ge", "Rh", "Rh", "Rh", "Rh", "Rh", "Rh", "Rh", "Rh", "Ge", "Rh", "Rh", "Rh", "Rh", "Rh", "Rh", "Rh", "Rh", "Rh", "Rh", "Ge", "Ge", "Ge", "Ge", "Ge", "Ge", "Rh", "Rh", "Rh", "Rh", "Rh", "Rh", "Rh", "Rh", "Rh", "Rh", "Rh", "Rh", "Ge", "Ge", "Ge", "Rh", "Rh", "Rh", "Ge", "Ge", "Ge", "Rh", "Rh", "Rh", "Rh", "Rh", "Rh", "Rh", "Rh", "Rh", "Ge", "Ge", "Ge", "Ge", "Ge", "Ge", "Rh", "Rh", "Rh", "Rh", "Rh", "Rh"], "cartesian_positions_angstrom": [[4.414, 13.239, -17.215], [6.803, 0.363, -17.188], [2.103, 7.16, -17.127], [7.41, 8.801, -17.12], [8.412, 6.232, -17.083], [1.44, 4.311, -17.049], [5.449, 10.682, -17.085], [3.856, 4.811, -17.035], [0.887, 9.312, -17.032], [8.065, 11.712, -17.069], [4.185, 8.488, -17.0], [2.684, 10.974, -17.063], [2.412, 1.686, -17.036], [7.123, 4.134, -16.971], [8.51, 2.081, -17.001], [5.608, 6.497, -17.01], [5.156, 2.676, -17.035], [1.209, 12.929, -16.863], [4.268, 1.333, -15.163], [7.324, 10.517, -15.1], [1.373, 5.994, -15.078], [0.081, 8.042, -15.007], [3.201, 3.475, -15.022], [1.066, 2.357, -15.009], [6.988, 6.723, -15.005], [5.929, 12.665, -15.028], [2.845, 12.859, -14.963], [8.606, 4.331, -14.944], [5.657, 8.79, -14.96], [4.146, 10.877, -14.945], [2.769, 8.903, -14.969], [0.768, 10.796, -14.94], [3.699, 6.328, -14.874], [5.865, 4.616, -14.63], [6.918, 2.033, -14.615], [0.075, 0.158, -14.599], [3.878, 4.618, -12.83], [1.038, 9.181, -12.82], [7.078, 13.105, -12.701], [1.865, 13.421, -12.66], [7.498, 4.389, -12.546], [5.94, 8.713, -12.341], [3.38, 7.565, -12.318], [6.833, 2.043, -11.07], [2.365, 2.316, -11.084], [2.038, 11.2, -10.93], [6.658, 10.97, -10.873], [6.894, 6.62, -10.674], [4.36, 6.682, -9.41], [4.577, 2.24, -9.352], [0.11, 2.27, -9.307], [4.339, 11.17, -9.292], [0.363, 6.697, -9.38], [8.838, 11.124, -9.142], [0.008, 0.042, -7.817], [8.942, 4.576, -7.86], [8.935, 8.768, -7.818], [4.458, 13.412, -7.838], [4.462, 4.529, -7.858], [4.459, 8.843, -7.858], [6.702, 0.0, -6.376], [6.702, 4.468, -6.376], [6.702, 8.936, -6.376], [2.234, 13.403, -6.376], [2.234, 4.468, -6.376], [2.234, 8.936, -6.376], [6.702, 11.169, -4.653], [6.702, 2.234, -4.653], [6.702, 6.702, -4.653], [2.234, 11.169, -4.653], [2.234, 2.234, -4.653], [2.234, 6.702, -4.653], [0.0, 11.169, -2.929], [8.936, 2.234, -2.929], [0.0, 6.702, -2.929], [4.468, 11.169, -2.929], [4.468, 2.234, -2.929], [4.468, 6.702, -2.929], [0.0, 0.0, -1.464], [8.936, 4.468, -1.464], [8.936, 8.936, -1.464], [4.468, 13.403, -1.464], [4.468, 4.468, -1.464], [4.468, 8.936, -1.464], [6.702, 0.0, 0.0], [6.702, 4.468, 0.0], [6.702, 8.936, 0.0], [2.234, 13.403, 0.0], [2.234, 4.468, 0.0], [2.234, 8.936, 0.0], [6.702, 11.169, 1.724], [6.702, 2.234, 1.724], [6.702, 6.702, 1.724], [2.234, 11.169, 1.724], [2.234, 2.234, 1.724], [2.234, 6.702, 1.724], [0.0, 11.169, 3.447], [8.936, 2.234, 3.447], [0.0, 6.702, 3.447], [4.468, 11.169, 3.447], [4.468, 2.234, 3.447], [4.468, 6.702, 3.447], [0.0, 0.0, 4.912], [8.936, 4.468, 4.912], [8.936, 8.936, 4.912], [4.468, 13.403, 4.912], [4.468, 4.468, 4.912], [4.468, 8.936, 4.912], [6.702, 0.0, 6.376], [6.702, 4.468, 6.376], [6.702, 8.936, 6.376], [2.234, 13.403, 6.376], [2.234, 4.468, 6.376], [2.234, 8.936, 6.376], [6.497, 11.195, 8.123], [7.028, 2.239, 8.046], [6.695, 6.693, 8.116], [2.121, 11.182, 8.118], [2.3, 2.233, 8.055], [2.253, 6.697, 8.15], [4.665, 2.193, 9.562], [4.294, 11.128, 9.847], [8.781, 11.029, 9.825], [0.19, 2.237, 9.908], [4.489, 6.825, 9.913], [8.928, 6.38, 9.922], [4.772, 4.425, 10.788], [8.292, 8.67, 10.94], [4.455, 13.426, 10.982], [0.529, 4.338, 11.69], [6.17, 9.435, 12.271], [2.104, 0.25, 12.368], [0.181, 11.872, 12.411], [8.855, 1.896, 12.618], [6.781, 13.393, 12.592], [6.842, 3.698, 12.659], [3.018, 4.631, 12.702], [1.349, 9.038, 12.792], [4.158, 7.804, 12.802], [6.686, 1.816, 14.527], [0.815, 10.797, 14.651], [3.655, 6.216, 14.696], [8.51, 4.278, 14.665], [5.805, 8.5, 14.785], [1.016, 2.232, 14.798], [2.671, 12.997, 14.822], [8.779, -0.01, 14.826], [7.054, 6.488, 14.837], [0.048, 8.05, 14.864], [4.049, 11.03, 14.846], [7.378, 10.356, 14.853], [2.914, 8.924, 14.858], [5.738, 4.452, 14.886], [6.05, 12.445, 14.902], [4.37, 1.31, 14.923], [3.174, 3.391, 14.939], [1.283, 5.95, 14.967], [1.196, 12.888, 16.839], [7.17, 3.967, 16.842], [6.849, 0.3, 16.899], [0.893, 9.232, 16.911], [4.219, 8.419, 16.867], [8.565, 2.006, 16.848], [5.6, 6.465, 16.87], [5.437, 10.582, 16.905], [1.418, 4.248, 16.877], [8.084, 11.551, 16.904], [2.421, 1.632, 16.903], [5.114, 2.572, 16.927], [8.395, 6.134, 16.918], [3.858, 4.753, 16.923], [2.637, 10.932, 16.908], [2.122, 7.088, 16.981], [4.418, 13.165, 16.99], [7.418, 8.728, 17.011], [8.507, 4.133, 18.959], [2.534, 13.055, 18.968], [5.507, 8.618, 18.988], [0.221, 7.942, 18.997], [3.167, 3.504, 18.965], [6.176, 12.429, 18.988], [7.018, 6.702, 18.956], [1.058, 2.205, 18.926], [4.064, 11.146, 18.958], [1.385, 5.777, 18.993], [4.34, 1.338, 18.996], [7.337, 10.277, 19.0], [5.789, 4.498, 18.946], [8.765, 0.029, 18.951], [2.806, 8.968, 18.974], [6.762, 1.866, 19.002], [0.797, 10.802, 19.007], [3.784, 6.341, 19.018], [8.389, 6.107, 21.046], [2.426, 1.628, 21.0], [5.411, 10.574, 21.056], [7.416, 8.725, 21.03], [1.456, 4.258, 21.048], [4.438, 13.192, 21.033], [7.129, 3.931, 21.024], [1.173, 12.851, 21.034], [4.153, 8.383, 21.06], [5.682, 6.466, 21.044], [8.64, 2.005, 21.03], [2.694, 10.931, 21.042], [3.876, 4.793, 21.018], [6.843, 0.34, 21.039], [0.881, 9.274, 21.042], [5.048, 2.639, 21.035], [8.01, 11.587, 21.043], [2.042, 7.127, 21.032], [8.463, 4.14, 23.121], [2.542, 13.079, 23.107], [5.529, 8.601, 23.13], [0.188, 7.975, 23.099], [3.212, 3.444, 23.032], [6.179, 12.438, 23.081], [7.02, 6.673, 23.158], [1.072, 2.228, 23.089], [4.048, 11.162, 23.126], [1.361, 5.828, 23.076], [4.39, 1.317, 23.092], [7.338, 10.257, 23.076], [5.786, 4.508, 23.111], [8.773, 0.029, 23.1], [2.804, 8.96, 23.117], [6.771, 1.877, 23.109], [0.812, 10.803, 23.077], [3.773, 6.346, 23.033]]}, "structure_relaxed_in_r2scan": {"lattice_angstrom": [[8.936, 0.0, 0.0], [0.0, 13.403, 0.0], [-2.963, 4.397, 42.222]], "species": ["Rh", "Ge", "Rh", "Rh", "Rh", "Rh", "Rh", "Ge", "Ge", "Rh", "Ge", "Rh", "Rh", "Ge", "Rh", "Rh", "Rh", "Ge", "Ge", "Ge", "Ge", "Rh", "Rh", "Ge", "Ge", "Rh", "Rh", "Rh", "Rh", "Ge", "Rh", "Rh", "Rh", "Rh", "Cd", "Rh", "Te", "Te", "Te", "Te", "Te", "Te", "Cd", "Cd", "Cd", "Cd", "Cd", "Cd", "Te", "Te", "Te", "Te", "Te", "Te", "Zn", "Zn", "Zn", "Zn", "Zn", "Zn", "Te", "Te", "Te", "Te", "Te", "Te", "Cd", "Cd", "Cd", "Cd", "Cd", "Cd", "Te", "Te", "Te", "Te", "Te", "Te", "Zn", "Zn", "Zn", "Zn", "Zn", "Zn", "Te", "Te", "Te", "Te", "Te", "Te", "Cd", "Cd", "Cd", "Cd", "Cd", "Cd", "Te", "Te", "Te", "Te", "Te", "Te", "Zn", "Zn", "Zn", "Zn", "Zn", "Zn", "Te", "Te", "Te", "Te", "Te", "Te", "Cd", "Cd", "Cd", "Cd", "Cd", "Cd", "Te", "Te", "Te", "Te", "Te", "Te", "Zn", "Zn", "Zn", "Zn", "Te", "Te", "Zn", "Rh", "Te", "Te", "Te", "Te", "Zn", "Rh", "Rh", "Rh", "Rh", "Rh", "Ge", "Rh", "Rh", "Ge", "Rh", "Ge", "Ge", "Rh", "Rh", "Rh", "Ge", "Rh", "Ge", "Ge", "Ge", "Ge", "Ge", "Ge", "Rh", "Rh", "Rh", "Rh", "Rh", "Rh", "Rh", "Rh", "Ge", "Rh", "Rh", "Rh", "Rh", "Rh", "Rh", "Rh", "Rh", "Rh", "Rh", "Ge", "Ge", "Ge", "Ge", "Ge", "Ge", "Rh", "Rh", "Rh", "Rh", "Rh", "Rh", "Rh", "Rh", "Rh", "Rh", "Rh", "Rh", "Ge", "Ge", "Ge", "Rh", "Rh", "Rh", "Ge", "Ge", "Ge", "Rh", "Rh", "Rh", "Rh", "Rh", "Rh", "Rh", "Rh", "Rh", "Ge", "Ge", "Ge", "Ge", "Ge", "Ge", "Rh", "Rh", "Rh", "Rh", "Rh", "Rh"], "cartesian_positions_angstrom": [[4.408, 13.238, -17.226], [6.786, 0.373, -17.204], [2.092, 7.164, -17.129], [7.402, 8.82, -17.156], [8.388, 6.238, -17.082], [1.442, 4.337, -17.045], [5.428, 10.683, -17.074], [3.871, 4.783, -17.03], [0.877, 9.307, -17.022], [8.049, 11.727, -17.096], [4.184, 8.492, -16.988], [2.671, 10.976, -17.084], [2.396, 1.689, -17.041], [7.105, 4.141, -16.977], [8.485, 2.106, -17.016], [5.595, 6.516, -17.034], [5.163, 2.626, -17.075], [1.206, 12.926, -16.881], [4.25, 1.344, -15.145], [7.337, 10.541, -15.11], [1.362, 6.044, -15.064], [-0.01, 8.042, -15.016], [3.184, 3.467, -15.025], [1.05, 2.366, -15.025], [6.949, 6.67, -15.008], [5.913, 12.682, -15.043], [2.852, 12.852, -14.974], [8.6, 4.326, -14.967], [5.718, 8.786, -14.941], [4.133, 10.857, -14.953], [2.789, 8.889, -14.973], [0.763, 10.787, -14.962], [3.713, 6.291, -14.897], [5.897, 4.564, -14.59], [6.941, 2.025, -14.64], [0.123, 0.133, -14.584], [3.886, 4.623, -12.838], [1.025, 9.203, -12.839], [7.099, 13.162, -12.722], [1.859, 13.367, -12.672], [7.513, 4.385, -12.533], [6.022, 8.736, -12.323], [3.438, 7.647, -12.429], [6.821, 2.075, -11.014], [2.355, 2.306, -11.114], [2.032, 11.159, -10.895], [6.678, 11.015, -10.859], [6.869, 6.584, -10.646], [4.337, 6.678, -9.421], [4.554, 2.239, -9.344], [0.129, 2.273, -9.298], [4.349, 11.173, -9.293], [0.361, 6.694, -9.388], [8.836, 11.122, -9.111], [0.011, 0.051, -7.814], [8.94, 4.591, -7.855], [8.932, 8.748, -7.809], [4.455, 13.413, -7.838], [4.458, 4.544, -7.853], [4.463, 8.828, -7.862], [6.702, 0.0, -6.376], [6.702, 4.468, -6.376], [6.702, 8.936, -6.376], [2.234, 13.403, -6.376], [2.234, 4.468, -6.376], [2.234, 8.936, -6.376], [6.702, 11.169, -4.653], [6.702, 2.234, -4.653], [6.702, 6.702, -4.653], [2.234, 11.169, -4.653], [2.234, 2.234, -4.653], [2.234, 6.702, -4.653], [0.0, 11.169, -2.929], [8.936, 2.234, -2.929], [0.0, 6.702, -2.929], [4.468, 11.169, -2.929], [4.468, 2.234, -2.929], [4.468, 6.702, -2.929], [0.0, 0.0, -1.464], [8.936, 4.468, -1.464], [8.936, 8.936, -1.464], [4.468, 13.403, -1.464], [4.468, 4.468, -1.464], [4.468, 8.936, -1.464], [6.702, 0.0, 0.0], [6.702, 4.468, 0.0], [6.702, 8.936, 0.0], [2.234, 13.403, 0.0], [2.234, 4.468, 0.0], [2.234, 8.936, 0.0], [6.702, 11.169, 1.724], [6.702, 2.234, 1.724], [6.702, 6.702, 1.724], [2.234, 11.169, 1.724], [2.234, 2.234, 1.724], [2.234, 6.702, 1.724], [0.0, 11.169, 3.447], [8.936, 2.234, 3.447], [0.0, 6.702, 3.447], [4.468, 11.169, 3.447], [4.468, 2.234, 3.447], [4.468, 6.702, 3.447], [0.0, 0.0, 4.912], [8.936, 4.468, 4.912], [8.936, 8.936, 4.912], [4.468, 13.403, 4.912], [4.468, 4.468, 4.912], [4.468, 8.936, 4.912], [6.702, 0.0, 6.376], [6.702, 4.468, 6.376], [6.702, 8.936, 6.376], [2.234, 13.403, 6.376], [2.234, 4.468, 6.376], [2.234, 8.936, 6.376], [6.469, 11.196, 8.126], [7.021, 2.239, 8.06], [6.706, 6.694, 8.112], [2.143, 11.183, 8.108], [2.303, 2.227, 8.063], [2.249, 6.697, 8.156], [4.66, 2.188, 9.572], [4.29, 11.132, 9.864], [8.792, 11.025, 9.772], [0.192, 2.271, 9.928], [4.501, 6.849, 9.908], [8.93, 6.367, 9.904], [4.778, 4.442, 10.768], [8.318, 8.671, 10.872], [4.494, 13.429, 11.031], [0.561, 4.346, 11.741], [6.219, 9.421, 12.265], [2.082, 0.206, 12.369], [0.193, 11.78, 12.374], [8.844, 1.824, 12.6], [6.82, 13.352, 12.596], [6.899, 3.693, 12.701], [3.057, 4.596, 12.709], [1.266, 8.993, 12.852], [4.204, 7.78, 12.804], [6.701, 1.796, 14.554], [0.778, 10.782, 14.681], [3.668, 6.192, 14.688], [8.546, 4.317, 14.697], [5.827, 8.525, 14.798], [1.011, 2.27, 14.799], [2.681, 12.985, 14.833], [8.83, 0.019, 14.831], [6.983, 6.465, 14.843], [-0.025, 8.031, 14.916], [4.026, 11.029, 14.831], [7.344, 10.423, 14.862], [2.949, 8.932, 14.818], [5.758, 4.399, 14.93], [5.982, 12.487, 14.914], [4.381, 1.304, 14.905], [3.186, 3.356, 14.953], [1.302, 6.007, 14.963], [1.209, 12.898, 16.857], [7.182, 3.956, 16.864], [6.842, 0.324, 16.917], [0.878, 9.246, 16.921], [4.2, 8.449, 16.86], [8.585, 2.017, 16.872], [5.559, 6.493, 16.898], [5.431, 10.597, 16.89], [1.429, 4.291, 16.879], [8.077, 11.587, 16.909], [2.417, 1.644, 16.913], [5.122, 2.544, 16.938], [8.36, 6.138, 16.923], [3.873, 4.735, 16.914], [2.637, 10.934, 16.922], [2.118, 7.114, 16.989], [4.42, 13.181, 17.026], [7.416, 8.741, 17.046], [8.514, 4.128, 18.978], [2.535, 13.052, 18.99], [5.504, 8.624, 18.992], [0.221, 7.943, 19.021], [3.168, 3.513, 18.967], [6.175, 12.426, 19.004], [7.012, 6.695, 18.951], [1.064, 2.199, 18.933], [4.064, 11.137, 18.959], [1.382, 5.785, 18.98], [4.333, 1.346, 19.006], [7.333, 10.29, 19.0], [5.791, 4.489, 18.928], [8.765, 0.02, 18.961], [2.802, 8.963, 18.969], [6.763, 1.868, 19.013], [0.789, 10.802, 19.009], [3.775, 6.339, 19.032], [8.376, 6.113, 21.047], [2.419, 1.64, 20.996], [5.396, 10.583, 21.063], [7.403, 8.734, 21.027], [1.454, 4.272, 21.04], [4.432, 13.199, 21.04], [7.123, 3.936, 21.017], [1.164, 12.855, 21.042], [4.144, 8.394, 21.063], [5.674, 6.471, 21.035], [8.64, 2.005, 21.03], [2.679, 10.925, 21.036], [3.875, 4.789, 21.013], [6.84, 0.343, 21.037], [0.864, 9.278, 21.049], [5.043, 2.643, 21.035], [7.995, 11.587, 21.047], [2.025, 7.144, 21.033], [8.469, 4.125, 23.1], [2.537, 13.087, 23.099], [5.534, 8.592, 23.124], [0.178, 7.973, 23.101], [3.208, 3.443, 23.016], [6.178, 12.444, 23.074], [7.014, 6.662, 23.15], [1.072, 2.211, 23.09], [4.036, 11.165, 23.116], [1.349, 5.826, 23.057], [4.387, 1.325, 23.078], [7.329, 10.259, 23.086], [5.789, 4.503, 23.111], [8.77, 0.014, 23.109], [2.807, 8.949, 23.141], [6.769, 1.867, 23.096], [0.801, 10.791, 23.073], [3.768, 6.338, 23.007]]}}, {"contact_face": "(100)", "contact_strains_percent": [5.7, -6.8], "area_angstrom2": 119.8, "formula": "Cd24Ge48Rh91Te55Zn31", "electron_barrier_eV": 1.01, "hole_barrier_eV": 0.47, "interface_energy_J_per_m2": 1.02, "rough_electron_barriers_at_the_semiconductors_upper_and_lower_faces_from_the_field_in_its_middle_eV": [1.29, 0.72], "k_mesh": [4, 2, 1], "largest_force_eV_per_angstrom": 0.111, "relaxation_settled": true, "thickest_mixed_layer_angstrom": 0.0, "contact_atoms": 139, "contact_atoms_over_3.6_angstrom_from_the_semiconductors": 98, "structure_from_the_learned_potential": {"lattice_angstrom": [[8.936, 0.0, 0.0], [0.0, 13.403, 0.0], [-0.374, -1.977, 45.617]], "species": ["Ge", "Ge", "Ge", "Ge", "Rh", "Rh", "Rh", "Rh", "Rh", "Rh", "Rh", "Rh", "Rh", "Rh", "Rh", "Rh", "Rh", "Rh", "Rh", "Rh", "Ge", "Ge", "Ge", "Ge", "Ge", "Ge", "Ge", "Ge", "Rh", "Rh", "Rh", "Rh", "Zn", "Zn", "Zn", "Zn", "Zn", "Zn", "Zn", "Te", "Te", "Te", "Te", "Te", "Te", "Cd", "Cd", "Cd", "Cd", "Cd", "Cd", "Te", "Te", "Te", "Te", "Te", "Te", "Zn", "Zn", "Zn", "Zn", "Zn", "Zn", "Te", "Te", "Te", "Te", "Te", "Te", "Cd", "Cd", "Cd", "Cd", "Cd", "Cd", "Te", "Te", "Te", "Te", "Te", "Te", "Zn", "Zn", "Zn", "Zn", "Zn", "Zn", "Te", "Te", "Te", "Te", "Te", "Te", "Cd", "Cd", "Cd", "Cd", "Cd", "Cd", "Te", "Te", "Te", "Te", "Te", "Te", "Zn", "Zn", "Zn", "Zn", "Zn", "Zn", "Te", "Te", "Te", "Te", "Te", "Te", "Cd", "Cd", "Cd", "Cd", "Cd", "Cd", "Te", "Te", "Te", "Te", "Te", "Te", "Zn", "Zn", "Zn", "Zn", "Te", "Te", "Te", "Te", "Te", "Te", "Te", "Zn", "Zn", "Rh", "Rh", "Rh", "Rh", "Rh", "Rh", "Rh", "Ge", "Ge", "Ge", "Ge", "Ge", "Ge", "Rh", "Ge", "Rh", "Ge", "Rh", "Rh", "Rh", "Rh", "Rh", "Rh", "Rh", "Rh", "Rh", "Rh", "Rh", "Rh", "Rh", "Rh", "Ge", "Ge", "Ge", "Ge", "Ge", "Ge", "Ge", "Ge", "Rh", "Rh", "Rh", "Rh", "Rh", "Rh", "Rh", "Rh", "Rh", "Rh", "Rh", "Rh", "Rh", "Rh", "Rh", "Rh", "Ge", "Ge", "Ge", "Ge", "Ge", "Ge", "Ge", "Ge", "Rh", "Rh", "Rh", "Rh", "Rh", "Rh", "Rh", "Rh", "Rh", "Rh", "Rh", "Rh", "Rh", "Rh", "Rh", "Rh", "Ge", "Ge", "Ge", "Ge", "Ge", "Ge", "Ge", "Ge", "Rh", "Rh", "Rh", "Rh", "Rh", "Rh", "Rh", "Rh", "Rh", "Rh", "Rh", "Rh", "Rh", "Rh", "Rh", "Rh", "Ge", "Ge", "Ge", "Ge"], "cartesian_positions_angstrom": [[2.672, 9.911, -18.776], [0.467, 13.252, -18.731], [7.197, 3.172, -18.722], [4.925, 6.504, -18.689], [0.483, 8.87, -18.398], [7.191, 12.234, -18.388], [4.995, 2.116, -18.345], [2.714, 5.49, -18.35], [6.928, 7.598, -17.605], [4.625, 10.977, -17.597], [2.449, 0.888, -17.55], [0.188, 4.248, -17.526], [3.104, 8.014, -17.285], [5.528, 4.557, -17.271], [0.971, 11.366, -17.191], [7.722, 1.301, -17.138], [7.45, 10.091, -16.471], [5.249, 0.03, -16.418], [0.673, 6.79, -16.396], [3.057, 3.407, -16.365], [5.189, 9.0, -16.32], [2.984, 12.284, -16.165], [7.401, 5.633, -16.133], [0.799, 2.338, -16.102], [7.706, 12.43, -16.031], [0.902, 9.183, -16.008], [2.946, 5.846, -15.962], [5.368, 2.445, -15.936], [5.168, 6.735, -15.596], [0.839, 0.093, -15.311], [3.122, 10.053, -15.314], [7.56, 3.382, -15.261], [7.679, 7.982, -14.997], [3.281, 1.22, -14.928], [5.439, 11.309, -14.952], [0.828, 4.711, -14.826], [7.64, 1.043, -14.274], [4.468, 5.139, -13.81], [4.434, 8.276, -13.755], [2.126, 9.202, -12.87], [1.87, 0.254, -12.846], [6.71, 4.149, -12.828], [5.953, 13.166, -12.755], [6.797, 8.76, -12.649], [2.193, 4.624, -12.584], [2.425, 11.393, -11.162], [6.876, 6.441, -11.058], [2.291, 6.97, -11.028], [6.525, 2.016, -11.0], [6.891, 11.172, -11.007], [2.07, 2.323, -10.967], [4.557, 6.682, -9.359], [0.168, 11.2, -9.329], [4.552, 11.156, -9.323], [8.786, 2.223, -9.274], [0.078, 6.722, -9.269], [4.33, 2.212, -9.269], [0.002, -0.01, -7.826], [8.938, 4.472, -7.822], [8.936, 8.973, -7.834], [4.465, 13.367, -7.83], [4.46, 4.477, -7.844], [4.476, 8.913, -7.858], [6.702, 0.0, -6.376], [6.702, 4.468, -6.376], [6.702, 8.936, -6.376], [2.234, 13.403, -6.376], [2.234, 4.468, -6.376], [2.234, 8.936, -6.376], [6.702, 11.169, -4.653], [6.702, 2.234, -4.653], [6.702, 6.702, -4.653], [2.234, 11.169, -4.653], [2.234, 2.234, -4.653], [2.234, 6.702, -4.653], [0.0, 11.169, -2.929], [8.936, 2.234, -2.929], [0.0, 6.702, -2.929], [4.468, 11.169, -2.929], [4.468, 2.234, -2.929], [4.468, 6.702, -2.929], [0.0, 0.0, -1.464], [8.936, 4.468, -1.464], [8.936, 8.936, -1.464], [4.468, 13.403, -1.464], [4.468, 4.468, -1.464], [4.468, 8.936, -1.464], [6.702, 0.0, 0.0], [6.702, 4.468, 0.0], [6.702, 8.936, 0.0], [2.234, 13.403, 0.0], [2.234, 4.468, 0.0], [2.234, 8.936, 0.0], [6.702, 11.169, 1.724], [6.702, 2.234, 1.724], [6.702, 6.702, 1.724], [2.234, 11.169, 1.724], [2.234, 2.234, 1.724], [2.234, 6.702, 1.724], [0.0, 11.169, 3.447], [8.936, 2.234, 3.447], [0.0, 6.702, 3.447], [4.468, 11.169, 3.447], [4.468, 2.234, 3.447], [4.468, 6.702, 3.447], [0.0, 0.0, 4.912], [8.936, 4.468, 4.912], [8.936, 8.936, 4.912], [4.468, 13.403, 4.912], [4.468, 4.468, 4.912], [4.468, 8.936, 4.912], [6.702, 0.0, 6.376], [6.702, 4.468, 6.376], [6.702, 8.936, 6.376], [2.234, 13.403, 6.376], [2.234, 4.468, 6.376], [2.234, 8.936, 6.376], [6.723, 11.153, 8.16], [6.985, 2.242, 8.037], [6.533, 6.689, 8.126], [2.198, 11.151, 8.167], [2.237, 2.238, 8.072], [2.234, 6.714, 8.142], [4.634, 2.488, 9.634], [4.388, 6.943, 9.902], [0.114, 2.0, 9.873], [8.923, 11.136, 9.923], [4.46, 11.12, 9.897], [8.828, 6.688, 9.894], [4.509, 0.126, 10.566], [0.529, 4.335, 10.818], [4.354, 4.685, 11.161], [8.789, 8.992, 11.396], [2.324, 4.005, 12.695], [2.054, 8.224, 12.906], [6.672, 10.387, 12.945], [1.817, 12.159, 13.012], [6.145, 5.291, 13.114], [7.56, 1.441, 13.2], [4.208, 0.432, 13.26], [8.474, 6.545, 13.446], [4.63, 9.091, 13.982], [8.64, 9.036, 14.096], [1.882, 5.957, 14.375], [6.293, 12.667, 14.346], [0.219, -0.012, 14.687], [2.358, 10.21, 14.723], [4.711, 6.706, 14.891], [6.865, 3.444, 14.897], [6.758, 7.869, 15.382], [0.024, 4.524, 15.436], [4.369, 11.351, 15.459], [2.035, 1.213, 15.542], [0.03, 11.156, 15.529], [4.566, 4.48, 15.728], [6.65, 10.279, 15.806], [2.248, 7.941, 15.863], [2.287, 3.577, 15.882], [6.651, 1.218, 15.923], [4.274, 0.328, 15.969], [8.893, 6.925, 16.055], [4.298, 8.948, 16.661], [8.806, 2.203, 16.668], [2.002, 12.245, 16.702], [6.568, 5.557, 16.804], [7.535, 12.666, 17.016], [0.668, 9.41, 17.083], [2.973, 5.973, 17.084], [5.123, 2.686, 17.191], [2.561, 1.423, 17.884], [4.824, 11.507, 17.799], [0.33, 4.766, 17.838], [7.04, 8.169, 17.79], [0.413, 0.345, 18.268], [2.648, 10.424, 18.257], [7.112, 3.713, 18.303], [4.89, 7.09, 18.221], [7.072, 10.492, 18.352], [0.354, 7.096, 18.497], [4.831, 0.4, 18.477], [2.59, 3.761, 18.39], [0.355, 11.43, 18.935], [2.595, 8.089, 18.847], [7.087, 1.372, 18.845], [4.792, 4.767, 18.915], [2.858, 12.667, 19.571], [5.094, 9.369, 19.534], [0.619, 2.636, 19.573], [7.304, 6.008, 19.571], [6.564, 12.333, 19.932], [8.778, 8.993, 19.939], [4.338, 2.306, 19.956], [2.096, 5.637, 19.93], [0.127, 0.19, 20.704], [2.349, 10.228, 20.699], [6.816, 3.542, 20.715], [4.588, 6.912, 20.671], [2.35, 1.216, 21.002], [4.574, 11.264, 21.016], [0.11, 4.568, 21.008], [6.794, 7.937, 21.01], [0.093, 11.268, 21.36], [2.333, 7.902, 21.312], [6.802, 1.207, 21.308], [4.552, 4.58, 21.35], [6.816, 10.239, 21.682], [0.115, 6.881, 21.664], [4.595, 0.178, 21.663], [2.347, 3.526, 21.673], [2.106, 12.375, 22.386], [4.336, 9.02, 22.387], [8.796, 2.321, 22.394], [6.549, 5.684, 22.39], [7.297, 12.683, 22.753], [0.591, 9.315, 22.748], [5.054, 2.62, 22.755], [2.83, 5.964, 22.742], [2.574, 1.406, 23.474], [4.806, 11.458, 23.488], [0.333, 4.756, 23.473], [7.029, 8.112, 23.481], [0.364, 0.394, 23.839], [2.594, 10.433, 23.812], [7.052, 3.736, 23.809], [4.82, 7.069, 23.832], [7.044, 10.429, 24.143], [0.334, 7.07, 24.133], [4.819, 0.373, 24.13], [2.577, 3.711, 24.144], [0.344, 11.467, 24.434], [2.568, 8.099, 24.423], [7.039, 1.411, 24.448], [4.796, 4.742, 24.472], [2.832, 12.708, 25.212], [5.044, 9.318, 25.202], [0.582, 2.646, 25.208], [7.274, 5.986, 25.188], [6.56, 12.381, 25.551], [8.777, 9.034, 25.543], [4.315, 2.287, 25.586], [2.067, 5.654, 25.549], [0.145, 0.188, 26.306], [2.336, 10.252, 26.268], [6.84, 3.528, 26.272], [4.579, 6.856, 26.317], [2.352, 1.172, 26.764], [4.559, 11.235, 26.69], [0.091, 4.542, 26.718], [6.784, 7.914, 26.656]]}, "structure_relaxed_in_r2scan": {"lattice_angstrom": [[8.936, 0.0, 0.0], [0.0, 13.403, 0.0], [-0.387, -1.954, 45.604]], "species": ["Ge", "Ge", "Ge", "Ge", "Rh", "Rh", "Rh", "Rh", "Rh", "Rh", "Rh", "Rh", "Rh", "Rh", "Rh", "Rh", "Rh", "Rh", "Rh", "Rh", "Ge", "Ge", "Ge", "Ge", "Ge", "Ge", "Ge", "Ge", "Rh", "Rh", "Rh", "Rh", "Zn", "Zn", "Zn", "Zn", "Zn", "Zn", "Zn", "Te", "Te", "Te", "Te", "Te", "Te", "Cd", "Cd", "Cd", "Cd", "Cd", "Cd", "Te", "Te", "Te", "Te", "Te", "Te", "Zn", "Zn", "Zn", "Zn", "Zn", "Zn", "Te", "Te", "Te", "Te", "Te", "Te", "Cd", "Cd", "Cd", "Cd", "Cd", "Cd", "Te", "Te", "Te", "Te", "Te", "Te", "Zn", "Zn", "Zn", "Zn", "Zn", "Zn", "Te", "Te", "Te", "Te", "Te", "Te", "Cd", "Cd", "Cd", "Cd", "Cd", "Cd", "Te", "Te", "Te", "Te", "Te", "Te", "Zn", "Zn", "Zn", "Zn", "Zn", "Zn", "Te", "Te", "Te", "Te", "Te", "Te", "Cd", "Cd", "Cd", "Cd", "Cd", "Cd", "Te", "Te", "Te", "Te", "Te", "Te", "Zn", "Zn", "Zn", "Zn", "Te", "Te", "Te", "Te", "Te", "Te", "Te", "Zn", "Zn", "Rh", "Rh", "Rh", "Rh", "Rh", "Rh", "Rh", "Ge", "Ge", "Ge", "Ge", "Ge", "Ge", "Rh", "Ge", "Rh", "Ge", "Rh", "Rh", "Rh", "Rh", "Rh", "Rh", "Rh", "Rh", "Rh", "Rh", "Rh", "Rh", "Rh", "Rh", "Ge", "Ge", "Ge", "Ge", "Ge", "Ge", "Ge", "Ge", "Rh", "Rh", "Rh", "Rh", "Rh", "Rh", "Rh", "Rh", "Rh", "Rh", "Rh", "Rh", "Rh", "Rh", "Rh", "Rh", "Ge", "Ge", "Ge", "Ge", "Ge", "Ge", "Ge", "Ge", "Rh", "Rh", "Rh", "Rh", "Rh", "Rh", "Rh", "Rh", "Rh", "Rh", "Rh", "Rh", "Rh", "Rh", "Rh", "Rh", "Ge", "Ge", "Ge", "Ge", "Ge", "Ge", "Ge", "Ge", "Rh", "Rh", "Rh", "Rh", "Rh", "Rh", "Rh", "Rh", "Rh", "Rh", "Rh", "Rh", "Rh", "Rh", "Rh", "Rh", "Ge", "Ge", "Ge", "Ge"], "cartesian_positions_angstrom": [[2.651, 9.895, -18.777], [0.451, 13.247, -18.727], [7.175, 3.155, -18.706], [4.923, 6.484, -18.691], [0.46, 8.863, -18.403], [7.204, 12.233, -18.38], [4.996, 2.102, -18.35], [2.728, 5.479, -18.334], [6.93, 7.589, -17.563], [4.611, 10.978, -17.599], [2.448, 0.9, -17.542], [0.156, 4.248, -17.499], [3.02, 7.995, -17.27], [5.505, 4.53, -17.249], [0.919, 11.342, -17.161], [7.651, 1.293, -17.065], [7.408, 10.084, -16.493], [5.182, 0.002, -16.438], [0.642, 6.756, -16.399], [3.064, 3.389, -16.378], [5.158, 8.967, -16.394], [2.953, 12.271, -16.173], [7.378, 5.611, -16.126], [0.803, 2.322, -16.135], [7.735, 12.418, -16.027], [0.943, 9.141, -16.021], [2.912, 5.823, -15.94], [5.391, 2.412, -15.94], [5.116, 6.718, -15.636], [0.847, 0.091, -15.324], [3.159, 10.044, -15.333], [7.561, 3.372, -15.247], [7.691, 7.994, -15.006], [3.28, 1.23, -14.925], [5.449, 11.288, -14.972], [0.816, 4.7, -14.82], [7.737, 1.054, -14.206], [4.471, 5.173, -13.778], [4.453, 8.296, -13.77], [2.136, 9.212, -12.877], [1.878, 0.259, -12.846], [6.719, 4.177, -12.824], [5.968, 13.212, -12.755], [6.813, 8.776, -12.662], [2.182, 4.636, -12.577], [2.432, 11.393, -11.159], [6.888, 6.456, -11.063], [2.307, 6.997, -11.031], [6.496, 2.049, -10.984], [6.884, 11.204, -11.018], [2.073, 2.323, -10.964], [4.571, 6.686, -9.367], [0.164, 11.204, -9.345], [4.561, 11.159, -9.327], [8.777, 2.227, -9.287], [0.091, 6.729, -9.281], [4.317, 2.218, -9.255], [-0.001, -0.006, -7.831], [8.938, 4.471, -7.828], [8.932, 8.98, -7.838], [4.466, 13.364, -7.825], [4.458, 4.487, -7.84], [4.476, 8.916, -7.857], [6.702, 0.0, -6.376], [6.702, 4.468, -6.376], [6.702, 8.936, -6.376], [2.234, 13.403, -6.376], [2.234, 4.468, -6.376], [2.234, 8.936, -6.376], [6.702, 11.169, -4.653], [6.702, 2.234, -4.653], [6.702, 6.702, -4.653], [2.234, 11.169, -4.653], [2.234, 2.234, -4.653], [2.234, 6.702, -4.653], [0.0, 11.169, -2.929], [8.936, 2.234, -2.929], [0.0, 6.702, -2.929], [4.468, 11.169, -2.929], [4.468, 2.234, -2.929], [4.468, 6.702, -2.929], [0.0, 0.0, -1.464], [8.936, 4.468, -1.464], [8.936, 8.936, -1.464], [4.468, 13.403, -1.464], [4.468, 4.468, -1.464], [4.468, 8.936, -1.464], [6.702, 0.0, 0.0], [6.702, 4.468, 0.0], [6.702, 8.936, 0.0], [2.234, 13.403, 0.0], [2.234, 4.468, 0.0], [2.234, 8.936, 0.0], [6.702, 11.169, 1.724], [6.702, 2.234, 1.724], [6.702, 6.702, 1.724], [2.234, 11.169, 1.724], [2.234, 2.234, 1.724], [2.234, 6.702, 1.724], [0.0, 11.169, 3.447], [8.936, 2.234, 3.447], [0.0, 6.702, 3.447], [4.468, 11.169, 3.447], [4.468, 2.234, 3.447], [4.468, 6.702, 3.447], [0.0, 0.0, 4.912], [8.936, 4.468, 4.912], [8.936, 8.936, 4.912], [4.468, 13.403, 4.912], [4.468, 4.468, 4.912], [4.468, 8.936, 4.912], [6.702, 0.0, 6.376], [6.702, 4.468, 6.376], [6.702, 8.936, 6.376], [2.234, 13.403, 6.376], [2.234, 4.468, 6.376], [2.234, 8.936, 6.376], [6.699, 11.152, 8.158], [6.988, 2.243, 8.029], [6.512, 6.686, 8.12], [2.178, 11.153, 8.159], [2.235, 2.237, 8.064], [2.239, 6.715, 8.135], [4.628, 2.498, 9.62], [4.383, 6.955, 9.909], [0.11, 2.0, 9.863], [8.908, 11.117, 9.921], [4.437, 11.122, 9.887], [8.826, 6.692, 9.875], [4.513, 0.137, 10.551], [0.545, 4.347, 10.786], [4.321, 4.688, 11.148], [8.78, 8.978, 11.419], [2.303, 4.0, 12.701], [2.066, 8.193, 12.949], [6.7, 10.404, 12.977], [1.788, 12.164, 13.045], [6.156, 5.285, 13.107], [7.544, 1.416, 13.221], [4.215, 0.406, 13.253], [8.502, 6.534, 13.426], [4.626, 9.109, 13.942], [8.657, 9.011, 14.113], [1.913, 5.934, 14.41], [6.3, 12.674, 14.38], [0.206, 0.002, 14.738], [2.362, 10.215, 14.745], [4.724, 6.715, 14.858], [6.874, 3.424, 14.913], [6.776, 7.861, 15.354], [0.029, 4.521, 15.44], [4.37, 11.362, 15.454], [2.04, 1.22, 15.542], [0.051, 11.147, 15.532], [4.606, 4.482, 15.697], [6.665, 10.276, 15.833], [2.253, 7.938, 15.9], [2.324, 3.582, 15.91], [6.665, 1.213, 15.988], [4.282, 0.333, 16.0], [8.918, 6.921, 16.086], [4.324, 8.931, 16.638], [8.838, 2.226, 16.667], [2.016, 12.252, 16.718], [6.577, 5.57, 16.788], [7.54, 12.622, 17.024], [0.679, 9.386, 17.084], [3.025, 5.959, 17.066], [5.1, 2.686, 17.19], [2.559, 1.418, 17.888], [4.836, 11.504, 17.792], [0.348, 4.768, 17.843], [7.067, 8.153, 17.774], [0.414, 0.341, 18.249], [2.672, 10.422, 18.248], [7.12, 3.73, 18.275], [4.917, 7.089, 18.213], [7.074, 10.473, 18.371], [0.379, 7.091, 18.529], [4.829, 0.401, 18.491], [2.6, 3.761, 18.4], [0.375, 11.419, 18.916], [2.621, 8.089, 18.839], [7.103, 1.383, 18.813], [4.807, 4.766, 18.909], [2.864, 12.66, 19.582], [5.102, 9.361, 19.528], [0.62, 2.641, 19.591], [7.309, 6.022, 19.581], [6.548, 12.36, 19.904], [8.752, 9.006, 19.935], [4.305, 2.32, 19.951], [2.082, 5.645, 19.936], [0.109, 0.19, 20.669], [2.332, 10.228, 20.678], [6.798, 3.543, 20.676], [4.572, 6.912, 20.647], [2.323, 1.222, 20.99], [4.555, 11.265, 21.003], [0.083, 4.576, 21.002], [6.769, 7.945, 21.015], [0.079, 11.273, 21.355], [2.318, 7.905, 21.307], [6.789, 1.216, 21.289], [4.538, 4.582, 21.345], [6.797, 10.259, 21.675], [0.099, 6.892, 21.664], [4.587, 0.187, 21.652], [2.333, 3.542, 21.679], [2.094, 12.37, 22.38], [4.325, 9.012, 22.382], [8.783, 2.31, 22.392], [6.541, 5.668, 22.383], [7.313, 12.697, 22.749], [0.608, 9.319, 22.75], [5.076, 2.62, 22.759], [2.854, 5.971, 22.748], [2.584, 1.398, 23.445], [4.811, 11.452, 23.459], [0.337, 4.752, 23.454], [7.035, 8.1, 23.463], [0.384, 0.391, 23.853], [2.609, 10.43, 23.82], [7.072, 3.722, 23.814], [4.837, 7.069, 23.849], [7.057, 10.422, 24.125], [0.344, 7.064, 24.127], [4.838, 0.37, 24.112], [2.597, 3.706, 24.131], [0.353, 11.466, 24.443], [2.579, 8.098, 24.433], [7.059, 1.4, 24.468], [4.819, 4.741, 24.479], [2.852, 12.703, 25.211], [5.066, 9.321, 25.218], [0.614, 2.65, 25.225], [7.274, 5.982, 25.202], [6.54, 12.369, 25.523], [8.764, 9.031, 25.517], [4.285, 2.285, 25.559], [2.039, 5.642, 25.528], [0.101, 0.199, 26.321], [2.29, 10.259, 26.281], [6.811, 3.536, 26.278], [4.545, 6.857, 26.338], [2.329, 1.179, 26.738], [4.532, 11.245, 26.658], [0.068, 4.55, 26.696], [6.76, 7.937, 26.62]]}}], "notes_on_the_results": {"notes": ["in cell 1 the two interfaces together are rich in the semiconductor's anions, as the search could choose among a face's endings and add atoms; a real contact with fewer to draw on could have another barrier", "the search could add or remove atoms at the chemical potentials given, as if from a reservoir, and the interface energy includes what that gained; had the two crystals been their only source, with pure elements left over or the alloy's proportions shifted, the same cells would give 1.21 J/m², or less if those elements reacted in turn", "along (001) this ordered alloy is a stack of pure planes, and the search tried only three of each face's four endings, so which parent compound's layer meets the contact, and a surplus of up to a plane, may come from that limit or from only a slight preference"]}, "run_times": ["structure search with the learned potential PET-MAD, 2 runs (229 to 249 atoms): 1,505 to 1,615 s each on 16 vCPUs (AMD EPYC).", "r²SCAN relaxation in our DFT code, 2 runs (229 to 249 atoms): 377 to 406 s each on 60 vCPUs (Intel Xeon).", "r²SCAN single point in our DFT code (229 atoms): 1,533 s on 60 vCPUs (Intel Xeon).", "r²SCAN single point in our DFT code (249 atoms): 351 s on 60 vCPUs (AMD EPYC)."]}